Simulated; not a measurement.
{"formula": "TiH2", "space_group": "Fm-3m", "property": "a structure, formation energy and energy above competing phases from up to four learned potentials", "method": {"name": "a look by learned potentials, starting from the crystal as relaxed in r²SCAN", "program": "UPET 0.3.1; MACE 0.3.16; ASE 3.30", "run_in": "the learned potential PET-OMATPES", "as_run": ["Learned potentials relaxed the crystal again, with its symmetry kept, so the structure and all values here come from their relaxations and not from DFT's. They give no moments and no gap. This is PET-OMATPES's structure."], "in_general": "Up to four learned potentials, and not DFT, relax the crystal, its elements and its likeliest competing phases: PET-MAD 1.6 and PET-OMATPES, which learned r²SCAN, and PET-OMat and MACE-MPA-0, which learned PBE. The first that suits it gives the values. None has dispersion or tells magnetic orders apart. For nine in ten dense, nonmagnetic crystals, volume was within 1% of r²SCAN's, and energy above competing phases within 25 meV per atom. ASE relaxes each structure, and our own scripts compare their energies. A gas is taken as a solid, with a fixed correction to r²SCAN's gas in the potentials that learned that functional."}, "notes": ["potential | learned from | space group | volume (Å³ per atom) | formation energy (eV per atom) | height above the lowest mixture (meV per atom)", "Fixed settings of the potentials' relaxations of a crystal and its competing phases, unless a run says otherwise: BFGS moves the atoms and the cell together, in steps of up to 0.15 Å, until the forces are under 0.003 eV/Å or ten energies in a row lie within 0.04 meV per atom. It stops after 300 steps, or fewer in a cell of over 20 atoms, and has then settled only if its energy moved by under 2 meV per atom in the last fifth of those steps."], "caution": "Some of these results are doubtful; see the notes after them.", "values": {"volume_in_a_learned_potential_at_its_own_relaxed_structure_in_Å³_per_atom": 7.14, "formation_energy_in_a_learned_potential_at_its_own_relaxed_structures_in_eV_per_atom": -0.54, "energy_above_competing_phases_in_a_learned_potential_at_its_own_relaxed_structures_in_meV_per_atom": -63}, "structure": {"cell": {"a": 4.405}, "sites": [["Ti", "4a", 0, 0, 0], ["H", "8c", 0.25, 0.25, 0.25]], "relaxed_in": "r²SCAN", "starting_structure": "a calculated one from the Materials Project"}, "notes_on_the_results": {"notes": ["Learned potentials relaxed the crystal again, with its symmetry kept, so the structure and all values here come from their relaxations and not from DFT's. They give no moments and no gap. This is PET-OMATPES's structure.", "Relaxed TiH₂: space group Fm-3m, 3 atoms in the primitive cell, 7.14 Å³ per atom, 3.87 g/cm³", "{\"group\": \"Fm-3m\", \"cell\": {\"a\": 4.409}, \"sites\": [[\"Ti\", \"4a\", 0, 0, 0], [\"H\", \"8c\", 0.25, 0.25, 0.25]]}", "Neighbours: Ti has 8 H at 1.91 Å and 12 Ti at 3.12 Å [TiH₈ cube]. H has 4 Ti at 1.91 Å.", "PET-OMATPES | r²SCAN | Fm-3m | 7.14 | −0.540 | −63", "PET-OMat | PBE | Fm-3m | 7.24 | −0.480 | −62", "MACE-MPA-0 | PBE | Fm-3m | 7.09 | −0.486 | −61", "Each potential's energies are on its own scale. It relaxed the elements too, and the listed phases that were likeliest to compete: 3 compounds of other formulas. In PET-OMATPES the energy above these competing phases is −63 meV per atom, which is the height above the mixture.", "PET-MAD is left out, since it learned from calculations without spin. Given the above, the following numbers count as no result, and can be far off. PET-MAD gave a volume of 7.22 Å³ per atom, a formation energy of −0.551 eV per atom and a height of −53 meV per atom above the lowest mixture.", "In PET-OMATPES, PET-OMat and PET-MAD, the lowest mixture is 61% Ti₄H₇ (from the Materials Project, space group P-43m) and 39% Ti₂H₅ (from OQMD, space group R-3m), by atoms. In MACE-MPA-0, it is 92% Ti₄H₇ (from the Materials Project, space group P-43m) and 8% elemental H (based on a solid in space group Cmce), by atoms.", "Relaxing the crystal took 2 steps in PET-OMATPES (from PET-MAD's result), 2 steps in PET-OMat and 2 steps in MACE-MPA-0."]}, "run_times": {"this_calculation": ["The learned potentials MACE-MPA-0, PET-MAD, PET-OMat and PET-OMATPES, relaxation in each, 9 runs: from 15 s (3 atoms) to 51 s (16 atoms) on 4 vCPUs (AMD EPYC), summing to 4.7 min."]}}